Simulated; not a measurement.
{"material": "amorphous Ba₀.₇Ti₀.₃O₁.₃ on 4H-SiC", "family": "amorphous insulators on GaN and silicon carbide", "design": {"channel": "4H-SiC", "host": "Ba", "guest": "Ti", "share": 0.3, "nitrogen": 0}, "what": "one cell of amorphous Ba₀.₇Ti₀.₃O₁.₃", "formula": "Ba28Ti12O52", "method": "Quenched from the melt with the learned potential PET-MAD, which also gave the vibrations, and relaxed with its cell in r²SCAN (our DFT code). The gap with vibrations is from one snapshot, so its difference from the gap at rest is noisy. A gap is at Γ. It passes over one filled level for every 20 anions, and up to as many empty ones that are spread over fewer than ten atoms. The optical permittivity is from r²SCAN in VASP.", "check_against_measurements": {"summary": "Barriers for holes were compared with 18 photoemission values from three groups, mostly of simple oxides on GaN. A change of insulator within one group's values was 0.63 eV off, against 1.03 eV for predicting no change, but among the metal oxides alone it was hardly better than predicting no change. Barriers for electrons failed the same check (1.6 eV off, no better than no change), and oxynitrides, the interface's own dipole and the other properties are unchecked.", "properties": {"barrier for holes": {"bar": "missed, with an error in a change of 0.63 eV, where 0.5 was allowed and predicting no change gives 1.03", "least_change_taken_as_resolved": "0.65 eV"}}, "failed": {"barrier for electrons": "an error in a change of 1.63 eV, against a bar of 0.50 and 1.60 for predicting no change"}}, "known_limit": "Against 12 measured cases on GaN and SiC, ten of this method's conduction edges were within about 0.8 eV, as often high as low. MgO's was about 3 eV too low, and that of an oxide of Al and Ti 1.5 eV too high. So a change in the barrier for electrons between insulators was no better than predicting none.", "caveats": ["By our own rule, a cell is partly crystallised if its cations' strongest Bragg peak is over half a perfect crystal's. Glassy ones have 0.15 to 0.4 of it, and some lie between.", "The hybrid's gaps of these glasses can miss those of real films by about 2 eV either way. Silica's is 9.9 eV against a measured 8.9 (Afanas'ev and Stesmans, 2000), and MgO's barriers on GaN are 2.3 eV for holes and 0.1 for electrons, against a measured 1.2 and 2.8 (Supardan and colleagues, 2019)."], "quench_ps": 13.8, "partly_crystallised": false, "density_g_cm3": 4.579, "optical_permittivity_zz": 3.295, "gap_ev": {"r2scan": 3.394, "hse06": 4.322, "dielectric_dependent_pbe0": 5.495, "dielectric_dependent_pbe0_with_vibrations": 5.311}, "cations": {"Ba": {"anions_around": 5.679, "median_bond_angstrom": 2.713}, "Ti": {"anions_around": 4.083, "median_bond_angstrom": 1.816}}, "largest_force_left_ev_angstrom": 0.055, "structure_from_learned_potential": {"lattice_angstrom": [[12.373, 0.0, 0.0], [0.0, 12.373, 0.0], [0.0, 0.0, 12.373]], "sites_fractional": [["O", 0.5403, 0.9689, 0.4826], ["Ba", 0.4824, 0.4724, 0.2332], ["O", 0.5134, 0.8444, 0.1836], ["O", 0.8016, 0.5475, 0.0116], ["O", 0.4531, 0.2734, 0.5705], ["O", 0.6585, 0.6059, 0.4986], ["O", 0.4134, 0.1, 0.741], ["Ba", 0.9872, 0.8412, 0.0427], ["Ba", 0.7579, 0.7602, 0.5965], ["Ba", 0.2869, 0.2431, 0.1312], ["O", 0.1627, 0.3135, 0.9798], ["O", 0.7123, 0.1267, 0.418], ["Ti", 0.5517, 0.6962, 0.8043], ["Ba", 0.858, 0.2726, 0.4873], ["Ti", 0.3697, 0.2288, 0.6822], ["O", 0.3019, 0.7671, 0.4998], ["O", 0.763, 0.901, 0.4437], ["Ba", 0.4959, 0.1691, 0.3914], ["O", 0.3554, 0.5126, 0.0729], ["Ba", 0.3606, 0.7262, 0.0772], ["Ti", 0.1442, 0.1009, 0.5667], ["O", 0.3847, 0.3064, 0.2942], ["O", 0.5164, 0.6688, 0.9442], ["O", 0.4115, 0.9477, 0.0047], ["O", 0.8198, 0.313, 0.0226], ["Ba", 0.6134, 0.4367, 0.6213], ["O", 0.0408, 0.8723, 0.2631], ["O", 0.659, 0.6103, 0.2679], ["Ba", 0.5824, 0.9903, 0.8149], ["O", 0.0925, 0.6818, 0.4058], ["Ba", 0.0009, 0.1837, 0.0208], ["Ba", 0.372, 0.9341, 0.6038], ["Ba", 0.0791, 0.8231, 0.5662], ["O", 0.0298, 0.6522, 0.1649], ["O", 0.3562, 0.3405, 0.7722], ["O", 0.2266, 0.2221, 0.6247], ["Ba", 0.7868, 0.2452, 0.7862], ["O", 0.1834, 0.7471, 0.9664], ["Ba", 0.5431, 0.7658, 0.3767], ["O", 0.1048, 0.3837, 0.2161], ["O", 0.7772, 0.8685, 0.0424], ["Ba", 0.9126, 0.483, 0.1862], ["O", 0.1228, 0.1509, 0.2402], ["O", 0.6804, 0.4149, 0.8511], ["Ti", 0.7277, 0.4213, 0.9896], ["O", 0.4094, 0.0621, 0.212], ["Ba", 0.2734, 0.3579, 0.4521], ["O", 0.6155, 0.0531, 0.084], ["O", 0.6957, 0.7148, 0.793], ["O", 0.3936, 0.6186, 0.3539], ["O", 0.1277, 0.5607, 0.8176], ["Ba", 0.3125, 0.6186, 0.6755], ["Ba", 0.8619, 0.583, 0.8], ["O", 0.0702, 0.3045, 0.4378], ["O", 0.8554, 0.514, 0.3769], ["O", 0.9742, 0.206, 0.807], ["O", 0.2347, 0.7452, 0.2624], ["Ba", 0.2453, 0.9579, 0.8696], ["Ti", 0.6827, 0.0077, 0.503], ["O", 0.8234, 0.4024, 0.6395], ["O", 0.1943, 0.7781, 0.7353], ["Ba", 0.1312, 0.3371, 0.7878], ["Ti", 0.1178, 0.7075, 0.841], ["Ti", 0.7094, 0.5308, 0.3814], ["O", 0.0678, 0.9999, 0.9451], ["Ba", 0.0008, 0.5264, 0.5186], ["Ti", 0.4889, 0.9769, 0.1231], ["O", 0.7147, 0.0207, 0.6467], ["Ba", 0.4668, 0.4501, 0.9143], ["O", 0.9808, 0.752, 0.8541], ["Ba", 0.7158, 0.2368, 0.1947], ["Ba", 0.231, 0.9761, 0.2839], ["Ti", 0.2666, 0.6621, 0.4071], ["O", 0.6531, 0.3949, 0.3809], ["Ba", 0.1624, 0.5085, 0.0451], ["O", 0.2405, 0.0451, 0.4719], ["O", 0.7728, 0.0569, 0.9017], ["O", 0.8448, 0.071, 0.1347], ["O", 0.0054, 0.0791, 0.5228], ["O", 0.504, 0.5748, 0.735], ["Ti", 0.055, 0.272, 0.2947], ["O", 0.9089, 0.265, 0.2756], ["O", 0.4812, 0.8139, 0.7476], ["O", 0.2314, 0.5504, 0.5017], ["Ba", 0.9047, 0.0175, 0.3311], ["Ba", 0.6736, 0.7018, 0.076], ["Ba", 0.9521, 0.0094, 0.774], ["O", 0.9384, 0.6893, 0.6181], ["Ti", 0.0876, 0.7339, 0.2695], ["O", 0.6136, 0.3996, 0.0787], ["O", 0.1541, 0.0066, 0.6763], ["Ti", 0.7544, 0.0102, 0.0391]]}, "structure_after_r2scan": {"lattice_angstrom": [[11.975, 0.18, 0.21], [0.18, 12.284, 0.667], [0.21, 0.667, 12.987]], "sites_fractional": [["O", 0.5977, 0.9559, 0.5708], ["Ba", 0.4744, 0.4503, 0.23], ["O", 0.4913, 0.8236, 0.1359], ["O", 0.8213, 0.5684, 0.0307], ["O", 0.4657, 0.2663, 0.5602], ["O", 0.6209, 0.6162, 0.467], ["O", 0.4112, 0.1034, 0.751], ["Ba", 0.9999, 0.8426, 0.031], ["Ba", 0.6958, 0.7469, 0.5874], ["Ba", 0.2946, 0.2382, 0.1272], ["O", 0.177, 0.3074, 0.969], ["O", 0.7195, 0.1048, 0.4045], ["Ti", 0.5322, 0.7311, 0.8158], ["Ba", 0.814, 0.2773, 0.4706], ["Ti", 0.3863, 0.2415, 0.6817], ["O", 0.307, 0.725, 0.4984], ["O", 0.8288, 0.9075, 0.5027], ["Ba", 0.4899, 0.1263, 0.4134], ["O", 0.3522, 0.485, 0.0648], ["Ba", 0.3401, 0.6969, 0.0735], ["Ti", 0.1362, 0.084, 0.5024], ["O", 0.4039, 0.2661, 0.2869], ["O", 0.5123, 0.6583, 0.9443], ["O", 0.3508, 0.023, 0.0978], ["O", 0.8511, 0.3355, 0.06], ["Ba", 0.577, 0.4435, 0.5979], ["O", 0.0445, 0.8596, 0.2309], ["O", 0.6266, 0.6102, 0.2515], ["Ba", 0.6088, 0.002, 0.7714], ["O", 0.0816, 0.6659, 0.397], ["Ba", 0.0059, 0.1838, 0.0153], ["Ba", 0.3423, 0.9255, 0.6309], ["Ba", 0.0309, 0.8205, 0.5716], ["O", 0.0741, 0.6463, 0.1567], ["O", 0.4142, 0.3646, 0.7479], ["O", 0.2449, 0.2561, 0.6406], ["Ba", 0.7807, 0.2761, 0.7818], ["O", 0.2004, 0.7729, 0.9428], ["Ba", 0.4741, 0.7403, 0.3456], ["O", 0.1184, 0.3661, 0.2349], ["O", 0.7818, 0.876, 0.0389], ["Ba", 0.9276, 0.4863, 0.2013], ["O", 0.1104, 0.1375, 0.2202], ["O", 0.7231, 0.4489, 0.873], ["Ti", 0.7555, 0.4404, 0.0087], ["O", 0.4609, 0.9631, 0.2903], ["Ba", 0.2749, 0.3415, 0.4474], ["O", 0.6035, 0.0493, 0.0976], ["O", 0.6743, 0.7791, 0.7951], ["O", 0.3444, 0.5481, 0.3698], ["O", 0.1357, 0.5817, 0.8306], ["Ba", 0.3076, 0.5913, 0.6809], ["Ba", 0.8496, 0.6405, 0.8197], ["O", 0.0804, 0.2253, 0.4403], ["O", 0.8407, 0.5296, 0.3685], ["O", 0.9743, 0.2357, 0.8112], ["O", 0.2543, 0.7449, 0.2678], ["Ba", 0.2854, 0.9882, 0.9091], ["Ti", 0.7309, 0.0172, 0.5279], ["O", 0.7828, 0.3979, 0.6106], ["O", 0.2071, 0.7778, 0.7088], ["Ba", 0.1365, 0.3496, 0.7806], ["Ti", 0.1349, 0.7321, 0.8286], ["Ti", 0.6886, 0.5408, 0.3668], ["O", 0.0821, 0.011, 0.9364], ["Ba", 0.954, 0.523, 0.5333], ["Ti", 0.4807, 0.9673, 0.1523], ["O", 0.773, 0.0985, 0.6287], ["Ba", 0.4906, 0.4534, 0.9152], ["O", 0.9947, 0.7913, 0.8272], ["Ba", 0.7131, 0.2278, 0.1944], ["Ba", 0.232, 0.9653, 0.2883], ["Ti", 0.2367, 0.6252, 0.4342], ["O", 0.6425, 0.4015, 0.3837], ["Ba", 0.154, 0.4915, 0.0268], ["O", 0.2812, 0.0654, 0.4658], ["O", 0.7557, 0.0776, 0.9013], ["O", 0.837, 0.0748, 0.1196], ["O", 0.0713, 0.9893, 0.429], ["O", 0.5119, 0.635, 0.7202], ["Ti", 0.0563, 0.2444, 0.2946], ["O", 0.907, 0.2606, 0.2836], ["O", 0.4456, 0.8552, 0.8023], ["O", 0.1919, 0.5223, 0.5382], ["Ba", 0.9047, 0.9965, 0.3085], ["Ba", 0.664, 0.7112, 0.0698], ["Ba", 0.9661, 0.0338, 0.7773], ["O", 0.89, 0.6724, 0.6281], ["Ti", 0.1055, 0.7253, 0.2608], ["O", 0.6256, 0.406, 0.0808], ["O", 0.1193, 0.0159, 0.6306], ["Ti", 0.7436, 0.0175, 0.0343]]}, "run_times": ["r²SCAN and HSE06 on the channel's crystal in our DFT code (8 atoms): 8 s on 16 vCPUs (Intel Xeon).", "melt, quench and vibrations of the glass with PET-MAD, 6 runs (92 atoms): 1,592 to 2,067 s each on 4 vCPUs (AMD EPYC).", "r²SCAN relaxation of the glass in our DFT code, 6 runs (92 atoms): 388 to 968 s each on 16 vCPUs (Intel Xeon).", "levels of the glass in our DFT code, once with HSE06 and twice with dielectric-dependent PBE0, 6 runs (92 atoms): 387 to 538 s each on 16 vCPUs (Intel Xeon).", "melt and quench of the insulator on the channel with PET-MAD, 10 runs (272 atoms): 1,308 to 2,145 s each on 16 vCPUs (AMD EPYC).", "r²SCAN relaxation of the stack in our DFT code, 10 runs (368 atoms): 304 to 616 s each on 16 vCPUs (Intel Xeon)."]}